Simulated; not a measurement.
{"formula": "PaIBr", "space_group": "C2/m", "property": "one free layer's structure and bands, and the energy to peel it off the crystal", "method": {"name": "r²SCAN+rVV10, with HSE06 for the gap that is marked so", "program": "dft", "known_error": "Layers with moments or a Hubbard U are all but untested against measurement, and in our tests of r²SCAN+rVV10 on others its exfoliation energies lay within the wide scatter of measurements for three crystals and 35% under the one measurement for a fourth, the gaps of 11 monolayers were on average a fifth narrower than tunnelling spectra give on a substrate (which itself narrows them), and the ionisation energies of three dichalcogenides were within 0.15 eV of the usual values on a substrate, so that with the narrow gaps their affinities came out 0.4 to 0.6 eV too large, while wide-gap BN's ionisation energy was 1.5 eV too small. Those tests were all without HSE06."}, "notes": ["The gap is called direct or indirect in the zone of the layer's magnetic cell.", "X lies along the layer's a, and Y along its b.", "The f electrons may fill other orbitals in each run in HSE06 or with spin–orbit coupling, which isn't checked, so those gaps are less sure.", "The layer's other figures leave out spin–orbit coupling.", "The free layer keeps the order of spins that it has within the crystal, and no other was tried.", "With f moments and little or no gap, the free layer can settle with other f orbitals filled than the crystal has, which isn't checked directly, and which probably made an exfoliation energy about 75% too large in one test.", "The shortest contact between the crystal's layers is I–Br.", "The layer was relaxed with about 14 Å of vacuum between its images, keeping its symmetry, and wasn't tested for distortions or unstable vibrations. Its cell is converged to about 0.3% by its stress, with any steps made between relaxations in fixed cells.", "The space group and the ground state are the bulk crystal's, as are the sizes of the errors in the later notes, though their warnings about the method hold for the layer too.", "The remaining notes are on the crystal's structure and ground state.", "Few compounds of Pa have been made, so a missing competing phase is likelier than usual.", "A partly filled 5f shell has several states in r²SCAN, and a calculation can end in one that is up to 0.1 eV per atom above the lowest, with another gap and another ranking of the magnetic orders.", "r²SCAN puts the filled 5f levels of protactinium too high and the empty ones too low, so the real gap may be much wider than r²SCAN's, as it was by 1.5 to 2 eV in our tests of three dioxides.", "r²SCAN+rVV10 can choose the wrong magnetic order, or give one to a crystal that really has none."], "caution": "Some of these results are doubtful; see the notes after them.", "structure": {"free_layer": {"layer_group_in_its_standard_setting": "p2_1/m11", "cell": {"a": 3.732, "b": 12.913, "gamma": 90.0}, "columns": ["element", "x", "y", "height_Å", "moment_within_its_sphere_μB"], "atoms": [["Pa", 0.75, 0.1198, -0.004, -1.1], ["Pa", 0.75, 0.6198, -0.004, 1.1], ["Pa", 0.25, 0.3802, 0.004, -1.1], ["Pa", 0.25, 0.8802, 0.004, 1.1], ["I", 0.75, 0.2921, -2.264, 0.01], ["I", 0.75, 0.7921, -2.264, -0.01], ["I", 0.25, 0.2079, 2.264, 0.01], ["I", 0.25, 0.7079, 2.264, -0.01], ["Br", 0.25, 0.0418, -2.081, 0.01], ["Br", 0.25, 0.5418, -2.081, -0.01], ["Br", 0.75, 0.4582, 2.081, 0.01], ["Br", 0.75, 0.9582, 2.081, -0.01]], "relaxed_in": "r²SCAN+rVV10"}, "bulk_crystal": {"cell": {"a": 16.551, "b": 3.732, "c": 6.456, "beta": 110.54}, "sites": [["Pa", "4i", 0.25, 0, 0.2396], ["I", "4i", 0.3958, 0, 0.7147], ["Br", "4i", 0.1158, 0, 0.7949]], "relaxed_in": "r²SCAN+rVV10", "starting_structure": "a calculated one from the Alexandria database"}}, "values": {"exfoliation_energy_meV_per_Å2": 17.0, "exfoliation_energy_meV_per_atom": 68, "layer_band_gap_eV": 0.32, "layer_gap_is_direct": null, "layer_least_direct_gap_eV": 0.35, "layer_least_direct_gap_at": "a point 0.6 of the way from Γ to X", "layer_band_gap_hse06_eV": 0.47, "layer_band_gap_with_spin_orbit_eV": 0.24, "layer_ionisation_energy_eV": 4.3, "layer_electron_affinity_eV": 3.99, "layer_magnetic_order": "antiferromagnetic", "layer_thickness_between_outermost_nuclei_Å": 4.53, "layer_strain_when_freed_percent": 0.0, "layer_spacing_in_the_crystal_Å": 7.75, "shortest_contact_between_layers_Å": 3.96}, "ground_state": {"method": "r²SCAN+rVV10", "program": "dft", "energy_above_hull_meV_per_atom": 66, "magnetic_order": "antiferromagnetic"}, "notes_on_the_results": {"notes": ["The layer's gap comes out indirect, with its valence top at a point 0.5 of the way from Γ to X and its conduction bottom at Γ, but by under 0.1 eV, too little for the method to settle.", "In HSE06, by the DFT code, at the same positions and without spin–orbit coupling, the layer's gap is 0.47 eV. The crystal's gap in HSE06 is 0.36 eV.", "In the DFT code's r²SCAN+rVV10, the layer's gap is 0.24 eV with spin–orbit coupling and 0.32 eV without. The gaps alone don't show whether it has inverted the bands. The run with the coupling was started with the spins along the layer's normal.", "The cell given is the layer's magnetic one, with 2 times the area of its chemical cell.", "The remaining notes are on the crystal's structure and ground state.", "The crystal's relaxation began in space group P-1 with 6 atoms in the primitive cell, and ended within 0.03 Å of the higher symmetry of space group C2/m.", "The ground state's moments on protactinium are the spins alone, without the orbital moments that spin–orbit coupling brings. The real moments on protactinium, and their order, may be quite different, or they may vanish."]}, "run_times": {"this_property": ["r²SCAN+rVV10 single point, 10 runs (12 atoms, spin-polarised): from 9 s (27 k-points, cell with vacuum) to 59 s (135 k-points) on 16 vCPUs, summing to 4.2 min.", "r²SCAN+rVV10 relaxation in a fixed cell, 3 runs (12 atoms, 27 k-points, spin-polarised, cell with vacuum, 4 steps): 19 to 41 s each on 16 vCPUs (Intel Xeon), summing to 92 s.", "r²SCAN+rVV10 single point with band energies, 7 runs (12 atoms, spin-polarised, cell with vacuum): from 11 s (20 k-points, bands at 15 k-points) to 60 s (27 k-points, bands at 60 k-points) on 16 vCPUs, summing to 5.0 min.", "HSE06 single point with band energies (12 atoms, 10 k-points, bands at 9 k-points, spin-polarised, cell with vacuum): 12 min on 32 vCPUs (AMD EPYC).", "HSE06 single point with band energies, 11 runs (12 atoms, 24 k-points, spin-polarised): from 29 min (bands at 8 k-points) to 88 min (bands at 15 k-points) on 16 vCPUs, summing to 9.6 h.", "PBEsol+U single point, 4 runs (12 atoms, spin-polarised): from 33 s to 8.1 min (both of those: 8 k-points) on 4 vCPUs (Intel Xeon), summing to 15 min.", "PBEsol+U search for the lowest filling of the orbitals, 2 runs (12 atoms, spin-polarised, light settings): 6.5 min (4 k-points, cell with vacuum) and 8.4 min (8 k-points) on 4 vCPUs (Intel Xeon).", "HSE06 single point with band energies, with its SCF unconverged, 2 runs (12 atoms, 10 k-points, bands at 9 k-points, spin-polarised, cell with vacuum): 2.7 to 5.0 min each on 32 vCPUs (Intel Xeon).", "PBEsol+U single point, with its SCF unconverged (12 atoms, 8 k-points, spin-polarised): 7.0 min on 4 vCPUs (Intel Xeon).", "r²SCAN+rVV10+SOC single point with band energies, 2 runs (12 atoms, 20 k-points, cell with vacuum): 58 s (bands at 15 k-points) and 75 s (with a search for the band edges over many further k-points) on 16 vCPUs (Intel Xeon).", "Together these used 170 vCPU-hours."]}}